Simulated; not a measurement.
{"formula": "KSb4F13", "space_group": "I-4", "property": "surface energy and band edges", "of": {"face": "(1 2 1)", "terminations": ["half a plane of F, with 2 F at 0.47 Å beneath it as cut", "half a plane of F, with 2 F at 0.70 Å beneath it as cut"]}, "method": {"name": "r²SCAN on a slab", "program": "dft"}, "notes": ["The cut leaves half of one plane on each side, and a face that ends in a whole plane can have very different values.", "The slab's two sides differ, so its energy and stress are their means, and any pair of numbers is in the order of the terminations.", "The slab is bare and stoichiometric. A learned potential (PET-OMat) chose its cut.", "The values leave out spin–orbit coupling.", "The remaining notes are on the crystal's structure and ground state.", "The gap of a halide in r²SCAN is typically 25 to 35% too narrow, by our tests."], "caution": "Some of these results are doubtful; see the notes after them.", "structure": {"cell": {"a": 9.551, "c": 6.371}, "sites": [["K", "2a", 0, 0, 0], ["Sb", "8g", 0.0241, 0.2979, 0.497], ["F", "2c", 0, 0.5, 0.25], ["F", "8g", 0.0709, 0.8501, 0.6633], ["F", "8g", 0.0846, 0.3675, 0.9032], ["F", "8g", 0.0959, 0.7701, 0.2713]], "relaxed_in": "r²SCAN", "starting_structure": "a calculated one from the Materials Project", "slab": {"atoms": 180, "thickness_A": 17.7, "surface_cell": {"a": 11.48, "b": 14.93, "gamma": 72.8}}}, "values": {"mean_surface_energy_J_per_m2": null, "ionisation_energy_eV": null, "electron_affinity_eV": null}, "ground_state": {"method": "r²SCAN", "program": "dft", "energy_above_hull_meV_per_atom": 0, "magnetic_order": "none"}, "notes_on_the_results": {"notes": ["As cut, the slab has an electric field inside, from a polar cut or from charge that passes between its sides, and it wasn't relaxed. Another termination of this face needn't have one. Such a field tilts a slab's levels, and makes its energy depend on its thickness. So its figures are unreliable, and none is given as a value.", "The cut breaks 4.3 K–F (2.67 to 2.94 Å) and 1.8 Sb–F (1.99 to 2.50 Å) bonds per nm², besides 4.3 Sb–F (2.68 to 2.73 Å) contacts, for the two new faces together."], "on_the_method": {"known_error": "None applies, since it gives no value."}}, "run_times": {"this_property": ["The learned potential PET-OMat, first guess at the structure, which DFT may not use (18 atoms): 9 s on 4 vCPUs (Intel Xeon).", "The learned potential PET-OMat, screening and relaxations of candidate slabs, 4 runs (at most 128 atoms): from 2.9 min (1 face) to 10 min (14 faces) on 16 vCPUs, summing to 21 min.", "r²SCAN single point, 21 runs: from 10 s (36 atoms, 24 k-points) to 22 min (180 atoms, 20 k-points, cell with vacuum) on 16 vCPUs, summing to 41 min.", "r²SCAN single point, 4 runs: from 28 s (18 atoms, 42 k-points) to 78 s (72 atoms, 2 k-points, cell with vacuum) on 4 vCPUs (Intel Xeon), summing to 3.1 min.", "r²SCAN relaxation in a fixed cell, 8 runs (6 k-points, cell with vacuum): from 30 s (54 atoms, 8 steps) to 3.8 min (108 atoms, 7 steps) on 16 vCPUs, summing to 11 min.", "r²SCAN single point with band energies, 4 runs (cell with vacuum): from 2.1 min (90 atoms, 12 k-points, bands at 14 k-points) to 5.0 min (108 atoms, 8 k-points, bands at 14 k-points) on 16 vCPUs (Intel Xeon), summing to 15 min.", "r²SCAN single point with band energies, 2 runs (18 atoms, bands at 1 k-point): 12 s (3×3×3 k-mesh) and 15 s (45 k-points) on 4 vCPUs (Intel Xeon).", "HSE06 single point with band energies (18 atoms, 3×3×3 k-mesh, bands at 2 k-points): 32 s on 16 vCPUs (AMD EPYC).", "HSE06 single point, 4 runs (cell with vacuum): from 42 s (54 atoms, 4 k-points) to 98 s (72 atoms, 2 k-points) on 16 vCPUs, summing to 4.6 min.", "Together these used 25 vCPU-hours.", "These runs were for 8 cuts of its faces together."]}}